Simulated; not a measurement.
{"subject": "Diffusion of one Ru adatom at a close-packed step of Ni(100)", "series": ["Adatoms at a close-packed step of Ni(100), in which the adatom changes", "Ru adatoms at a close-packed step of metals' fcc (100) faces, in which the substrate's metal changes"], "substrate": "The cell has Ni₈₀ and one adatom, in 10.05 × 11.51 Å at 84°, and is 23.3 Å high. It was cut from the fcc crystal (a = 3.554 Å in RPBE), with close-packed rows along x, and its lowest 40 atoms are held. The slab is the vicinal (9 1 1) face, whose straight steps have no kinks and lie only four or five rows apart. In RPBE the slab's moments of over 0.3 μB are all parallel. The clean slab was relaxed in each semilocal method, also from one random shake, which found nothing lower by over 0.02 eV. No other reconstruction was tried, whatever the real face does.", "method": {"RPBE": "Plane-wave PAW in the DFT code, with a cutoff of 420 eV (the middle of a smooth one), 3 × 3 k-points centred on Γ, Gaussian smearing of 0.15 eV extrapolated to zero, and a dipole correction. Spin is collinear, with a free moment. Each site and saddle is converged to 0.03 eV/Å on DFT's own forces, and each saddle's DFT curvature along its path is negative or nearly zero, unless a doubt says otherwise. Forces had an SCF tolerance of 1e-6 eV an atom, which is looser than the default. Each energy had the default, and the program's search for lower electronic states. In a magnetic slab that search keeps the order of the slab's moments.", "r²SCAN+rVV10": "Converged in the same way at its own lattice constant (-2.5%), with a cutoff of 510 eV. Its points began at RPBE's, and it had no search of its own for other sites or paths.", "search": "The learned potential PET-OMat-S v1.0.0, corrected to this case's 40 RPBE points, proposed the structures. From 18 unlike places it found 4 sites and traced 6 paths between sites, and 1 exchange with one surface atom, of which DFT followed the lowest if it came within about 0.6 eV of the hops. Every energy here is DFT's, but which sites a saddle joins, and the stability of each point in other directions, rest on that corrected potential.", "left_out": "The energies have no zero-point or thermal part, and no spin–orbit coupling. The cell is neutral, and the surface has no defects but those named."}, "known_errors": ["Against 5 measured barriers along steps, r²SCAN+rVV10's median error is 35% (0.27 eV), and against 10 measured Ehrlich–Schwoebel barriers it is 0.15 eV (120% of their mean size), with 0.68 eV the worst. PBEsol's are 39% and 136%, and RPBE's 30% and 98%. Always guessing the median measured value would err by 18% and 0.05 eV (44%), so both miss our marks. It was noticed afterwards that one measured descent probably counts from a trap at the step's brink. Counted so, r²SCAN+rVV10's median error falls to 0.10 eV (85%), which still misses. Real steps have kinks, at which descent can be easier. On flat faces, mostly of metals, r²SCAN+rVV10's barriers have a median error of 26% against 87 measurements, which misses our mark of 20%.", "Against 26 measured adsorption energies of metal atoms, nearly all on metals, r²SCAN+rVV10's median error is 26% (0.53 eV; always guessing the measured median gives 15%), and it binds too strongly in 21. That misses our mark of 10%.", "A harder search from other starts, begun on another potential, was made for 7 random cases of this sort (1 slower one had not ended, and may do worse). It changed none of 27 barriers by over 0.03 eV, and 1 more had a value in only one of the searches. Rearranged structures are only met by chance, and it met one over 0.1 eV below the usual search's lowest in none of those cases.", "In 4 random cases at steps, one more layer with a finer k-mesh and more vacuum changed barriers by a mean of 0.02 eV (4% of their mean size) and at most 0.05 eV, and adsorption energies by a mean of 0.01 eV (1% or less of their mean size) and at most 0.01 eV. It changed one case's Ehrlich–Schwoebel barriers by more, from +0.09 to -0.06 eV by a hop, and from -0.07 to -0.16 by exchange. Wider terraces weren't tried. "], "meanings": "An adsorption energy is from the clean slab and the free atom, and is negative where the atom binds. The terrace's hop runs along the step, between the first and second rows behind the edge's own. A barrier for descending counts from the lowest site at the brink, or from the terrace's if the brink has none. An Ehrlich–Schwoebel barrier is the descent's saddle less that of the terrace's hop. In an exchange the adatom takes the place of an atom of the edge, and pushes it out to the step's foot. Exchange on the terrace and along the foot isn't covered, though on some (100) faces it is the terrace's easier move.", "doubts": ["Some of these results are doubtful; see the notes after them."], "energies_eV": {"barrier for hopping on the terrace": {"RPBE": 0.865, "r²SCAN+rVV10": 0.852}, "barrier for hopping along the step's foot": {"RPBE": 0.442, "r²SCAN+rVV10": 0.489}, "barrier for descending by a hop": {"RPBE": 1.262, "r²SCAN+rVV10": 1.449}, "Ehrlich–Schwoebel barrier, by a hop": {"RPBE": 0.457, "r²SCAN+rVV10": 0.805}, "barrier for descending by exchange": {"RPBE": 0.674, "r²SCAN+rVV10": 0.737}, "Ehrlich–Schwoebel barrier, by exchange": {"RPBE": -0.131, "r²SCAN+rVV10": 0.093}, "energy at the step's foot, from the terrace": {"RPBE": -0.368, "r²SCAN+rVV10": -0.377}, "adsorption energy at the step's foot": {"RPBE": -4.927, "r²SCAN+rVV10": -5.705}, "adsorption energy in the rearranged structure": {"RPBE": -5.022}}, "rates_per_second": {"about": "At 25, 100, 250 and 400 °C, for crossing one copy of that saddle from the site that its barrier counts from, by transition-state theory with no tunnelling or recrossing. Every method takes RPBE's prefactors, which treat the adatom alone, on a held slab, as a quantum harmonic oscillator. The prefactors haven't been checked against measurements, and an error of 0.1 eV in a barrier changes a rate 49-fold at 25 °C and 5.6-fold at 400 °C.", "hopping on the terrace": {"prefactor": "2.9e12, 2.9e12, 2.9e12, 2.9e12 (from vibrations of 3.5, 3.5 and 5.2 THz at the site, and 4.0 and 5.5 THz across the saddle)", "RPBE": "6.9e-3, 6.0e0, 1.3e4, 9.7e5", "r²SCAN+rVV10": "1.2e-2, 9.0e0, 1.8e4, 1.2e6"}, "hopping along the step's foot": {"prefactor": "3.5e12, 3.5e12, 3.5e12, 3.5e12 (from vibrations of 3.2, 3.7 and 4.9 THz at the site, and 3.2 and 5.2 THz across the saddle)", "RPBE": "1.2e5, 3.7e6, 1.9e8, 1.7e9", "r²SCAN+rVV10": "1.9e4, 8.6e5, 6.7e7, 7.5e8"}, "descending by a hop": {"prefactor": "3.0e12, 3.0e12, 3.0e12, 3.0e12 (from vibrations of 3.4, 3.5 and 5.2 THz at the site, and 3.7 and 5.5 THz across the saddle)", "RPBE": "1.4e-9, 2.7e-5, 2.1e0, 1.1e3", "r²SCAN+rVV10": "9.6e-13, 8.1e-8, 3.3e-2, 4.2e1"}, "descending by exchange": {"prefactor": "2.9e12, 2.9e12, 2.9e12, 2.9e12 (assumed to be that for hopping on the terrace, so these rates may be tenfold off or more)", "RPBE": "1.2e1, 2.3e3, 9.3e5, 2.6e7", "r²SCAN+rVV10": "1.0e0, 3.2e2, 2.3e5, 8.8e6"}}, "sites_and_saddles_in_RPBE": {"terrace site": {"nearest_neighbours_A": "3 Ni at 2.39, 1 Ni at 2.40", "distance_beyond_the_edge's_row_A": -3.72, "height_over_the_edge's_row_A": 1.67, "most_displaced_atom_of_the_slab": "Ni, by 0.09 Å", "adatom's_Bader_charge_e": -0.03, "adatom's_Hirshfeld_moment_muB_along_the_top_layer's": 2.17, "change_in_the_work_function_eV": -0.29, "atoms_around_the_adatom_A": "Ru 0.00 0.00 0.00; Ni -1.28 1.51 -1.34; Ni -1.29 -1.04 -1.73; Ni 1.30 1.50 -1.34; Ni 1.30 -1.04 -1.72; Ni 0.01 0.50 -3.27; Ni -2.50 0.50 -3.30; Ni 0.01 -1.98 -3.67; Ni 2.52 0.50 -3.30; Ni 0.01 2.99 -2.93"}, "saddle on the terrace": {"energy_over_the_terrace_site_eV": 0.865, "nearest_neighbours_A": "2 Ni at 2.26", "distance_beyond_the_edge's_row_A": -3.71, "height_over_the_edge's_row_A": 1.79, "most_displaced_atom_of_the_slab": "Ni, by 0.17 Å", "adatom's_Bader_charge_e": 0.05, "adatom's_Hirshfeld_moment_muB_along_the_top_layer's": 2.46, "change_in_the_work_function_eV": -0.33, "adatom's_rough_share_of_the_motion_along_the_path": 0.92, "atoms_around_the_adatom_A": "Ru 0.00 0.00 0.00; Ni 0.00 1.66 -1.54; Ni 0.00 -1.13 -1.96; Ni 2.47 1.47 -1.48; Ni -2.47 -0.98 -1.84; Ni -2.47 1.48 -1.48; Ni 2.47 -0.98 -1.85; Ni 1.26 0.51 -3.41; Ni -1.26 0.52 -3.41; Ni 0.00 4.02 -1.21; Ni 0.00 -3.50 -2.32"}, "site at the brink": {"energy_over_the_terrace_site_eV": 0.06, "nearest_neighbours_A": "4 Ni at 2.40", "distance_beyond_the_edge's_row_A": -1.2, "height_over_the_edge's_row_A": 1.66, "most_displaced_atom_of_the_slab": "Ni, by 0.09 Å", "adatom's_Bader_charge_e": -0.04, "adatom's_Hirshfeld_moment_muB_along_the_top_layer's": 2.16, "change_in_the_work_function_eV": -0.29, "atoms_around_the_adatom_A": "Ru 0.00 0.00 0.00; Ni 1.29 -1.05 -1.72; Ni -1.29 -1.05 -1.72; Ni 1.29 1.46 -1.41; Ni -1.29 1.46 -1.41; Ni 0.00 0.48 -3.28; Ni 0.00 3.02 -2.85; Ni 0.00 -1.99 -3.67; Ni -2.51 0.50 -3.31; Ni 2.52 0.50 -3.31"}, "saddle of the descent by a hop": {"energy_over_the_terrace_site_eV": 1.321, "nearest_neighbours_A": "2 Ni at 2.27", "distance_beyond_the_edge's_row_A": 0.67, "height_over_the_edge's_row_A": 1.74, "most_displaced_atom_of_the_slab": "Ni, by 0.11 Å", "adatom's_Bader_charge_e": 0.07, "adatom's_Hirshfeld_moment_muB_along_the_top_layer's": 2.65, "change_in_the_work_function_eV": -0.42, "adatom's_rough_share_of_the_motion_along_the_path": 0.96, "atoms_around_the_adatom_A": "Ru 0.00 0.00 0.00; Ni 1.36 -0.39 -1.78; Ni -1.36 -0.39 -1.78; Ni 0.00 1.18 -3.16; Ni -1.26 -2.83 -2.15; Ni 1.26 -2.83 -2.15; Ni 0.00 -1.34 -3.66"}, "saddle of the descent by exchange": {"energy_over_the_terrace_site_eV": 0.734, "nearest_neighbours_A": "1 Ni at 2.30, 1 Ni at 2.33, 1 Ni at 2.38, 1 Ni at 2.59", "distance_beyond_the_edge's_row_A": -0.85, "height_over_the_edge's_row_A": 1.2, "most_displaced_atom_of_the_slab": "Ni, by 1.14 Å, with its neighbours 1 Ru at 2.33, 1 Ni at 2.33, 1 Ni at 2.37, 1 Ni at 2.55 Å", "adatom's_Bader_charge_e": -0.04, "adatom's_Hirshfeld_moment_muB_along_the_top_layer's": 2.06, "change_in_the_work_function_eV": -0.18, "adatom's_rough_share_of_the_motion_along_the_path": 0.45, "atoms_around_the_adatom_A": "Ru 0.00 0.00 0.00; Ni -0.84 -1.61 -1.41; Ni -0.81 2.09 -0.64; Ni 1.85 1.11 -1.02; Ni 1.73 -1.40 -1.32; Ni 0.47 0.09 -2.81; Ni -3.13 1.08 -1.02; Ni -1.98 0.08 -2.87; Ni 0.55 2.60 -2.51; Ni -3.29 -1.41 -1.40; Ni 0.51 -2.41 -3.28; Ni -2.01 2.61 -2.57; Ni 3.02 0.09 -2.89"}, "site at the step's foot": {"energy_over_the_terrace_site_eV": -0.368, "nearest_neighbours_A": "2 Ni at 2.44, 2 Ni at 2.46, 1 Ni at 2.51", "distance_beyond_the_edge's_row_A": 2.55, "height_over_the_edge's_row_A": 0.02, "most_displaced_atom_of_the_slab": "Ni, by 0.08 Å", "adatom's_Bader_charge_e": -0.01, "adatom's_Hirshfeld_moment_muB_along_the_top_layer's": 2.13, "change_in_the_work_function_eV": -0.14, "atoms_around_the_adatom_A": "Ru 0.00 0.00 0.00; Ni -1.30 -0.95 -1.82; Ni 1.30 -0.95 -1.82; Ni 1.28 1.53 -1.44; Ni -1.28 1.53 -1.44; Ni 0.00 -2.48 -0.40; Ni 0.00 0.55 -3.40; Ni -2.52 -2.51 -0.39; Ni 2.52 -2.51 -0.39"}, "saddle along the step's foot": {"energy_over_the_terrace_site_eV": 0.074, "nearest_neighbours_A": "1 Ni at 2.33, 1 Ni at 2.48, 2 Ni at 2.49", "distance_beyond_the_edge's_row_A": 2.21, "height_over_the_edge's_row_A": 0.31, "most_displaced_atom_of_the_slab": "Ni, by 0.22 Å", "adatom's_Bader_charge_e": 0.02, "adatom's_Hirshfeld_moment_muB_along_the_top_layer's": 2.29, "change_in_the_work_function_eV": -0.14, "adatom's_rough_share_of_the_motion_along_the_path": 0.84, "atoms_around_the_adatom_A": "Ru 0.00 0.00 0.00; Ni -0.01 -0.62 -2.25; Ni -0.01 1.84 -1.66; Ni 1.25 -2.07 -0.60; Ni -1.26 -2.07 -0.60; Ni 2.50 -0.53 -2.01; Ni -2.52 -0.54 -2.01; Ni 2.49 1.91 -1.71; Ni -2.51 1.91 -1.71; Ni 1.26 0.94 -3.65; Ni -0.01 -3.09 -2.50; Ni -1.28 0.94 -3.65"}, "rearranged structure": {"energy_over_the_terrace_site_eV": -0.463, "nearest_neighbours_A": "1 Ni at 2.48, 2 Ni at 2.52, 2 Ni at 2.53, 2 Ni at 2.54", "distance_beyond_the_edge's_row_A": 0.0, "height_over_the_edge's_row_A": 0.15, "most_displaced_atom_of_the_slab": "Ni, by 2.43 Å, with its neighbours 1 Ni at 2.37, 1 Ni at 2.47, 1 Ni at 2.48, 2 Ni at 2.50, 2 Ni at 2.53, 1 Ru at 2.53, 1 Ni at 2.54, 1 Ni at 2.56, 1 Ni at 2.58 Å", "adatom's_Bader_charge_e": -0.05, "adatom's_Hirshfeld_moment_muB_along_the_top_layer's": 1.81, "change_in_the_work_function_eV": -0.08, "atoms_around_the_adatom_A": "Ru 0.00 0.00 0.00; Ni 0.00 -2.43 -0.48; Ni -1.26 -0.92 -1.98; Ni 1.25 -0.92 -1.99; Ni 1.22 1.57 -1.55; Ni -1.26 1.59 -1.52; Ni -2.54 0.02 -0.12; Ni 2.54 0.06 -0.11; Ni 2.51 -2.41 -0.47; Ni -2.51 -2.43 -0.48; Ni 2.52 2.50 0.20; Ni 0.00 0.61 -3.54"}}, "clean_surface": {"work_function_eV": {"RPBE": 4.63, "r²SCAN+rVV10": 4.88}, "largest_Hirshfeld_moment_of_an_atom_muB": {"RPBE": 0.78, "r²SCAN+rVV10": 0.92}}, "free_atom": {"moment_muB": {"RPBE": 4.0, "r²SCAN+rVV10": 4.0}}, "notes_on_the_results": {"doubts": ["The search met a structure in which the atom has gone beneath the surface, or displaced or reacted with its atoms, and which is 0.10 eV lower in RPBE. So any barriers are those of a metastable adatom, and the barrier to that structure, which wasn't calculated, may be lower."]}, "run_times": ["r²SCAN+rVV10 relaxation of a bulk metal in the DFT code (1 atoms): 9 s on 8 vCPUs (AMD EPYC).", "r²SCAN+rVV10 relaxation of a clean slab (80 atoms): 1,338 s on 16 vCPUs (Intel Xeon).", "RPBE relaxation of a bulk metal in the DFT code (1 atoms): 8 s on 8 vCPUs (AMD EPYC).", "RPBE relaxation of a clean slab, 2 runs (80 atoms): 109 to 387 s each on 16 vCPUs (Intel Xeon 6975P-C).", "search for sites and paths on the learned potential PET-OMat-S v1.0.0 (81 atoms): 215 s on 8 vCPUs (AMD EPYC).", "RPBE single points that steer the search in the DFT code, 6 runs (81 atoms): 14 to 25 s each on one H100.", "search for sites and paths on the learned potential PET-OMat-S v1.0.0, corrected to the DFT points so far, 3 runs (81 atoms): 103 to 246 s each on 8 vCPUs (Intel Xeon).", "RPBE points that settle a minimum, and its search for lower states, in the DFT code, 4 runs (81 atoms): 37 to 59 s each on one H100.", "RPBE points that settle a saddle, and its search for lower states, in the DFT code, 4 runs (81 atoms): 30 to 87 s each on one H100.", "RPBE single point of a clean slab, with the search for lower states, in the DFT code (80 atoms): 491 s on 16 vCPUs (AMD EPYC 9755).", "RPBE states of a free atom in the DFT code (1 atoms): 16 s on 8 vCPUs (AMD EPYC).", "RPBE single points for the adatom's vibrations in the DFT code, 6 runs (81 atoms): 28 to 39 s each on one H100.", "r²SCAN+rVV10 single point of a clean slab, with the search for lower states, in the DFT code (80 atoms): 1,713 s on 16 vCPUs (Intel Xeon).", "r²SCAN+rVV10 states of a free atom in the DFT code (1 atoms): 43 s on 8 vCPUs (AMD EPYC).", "r²SCAN+rVV10 points that settle a minimum, and its search for lower states, in the DFT code, 3 runs (81 atoms): 54 to 82 s each on one H100.", "r²SCAN+rVV10 points that settle a saddle, and its search for lower states, in the DFT code, 4 runs (81 atoms): 54 to 74 s each on one H100."]}